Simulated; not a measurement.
{"formula": "Nb2GaC", "space_group": "R3m", "property": "relaxed structure and formation energy", "method": {"name": "r²SCAN", "program": "dft", "known_error": "On alloys and other crystals with few anions or none in our tests, it missed measured formation enthalpies by 0.05 eV per atom and volumes by 1.5% on average. Its competing phases and elements may have used any of our builds. Put on one zero, their energies agreed within 0.13 meV per atom in nine of ten, but about one magnetic run in fifty ended in another state."}, "notes": ["A learned potential took the relaxation's first steps, and DFT finished it. No distortion of lower symmetry was looked for, except any that an order of spins or orbitals brings, so the crystal may be unstable against one.", "The hull is built from a list of measured and predicted phases of these elements, in the same method. Most of those were relaxed by a learned potential and then loosely by DFT, which in a few left the potential's cell as it was.", "In our tests the cohesive energies of 22 transition metals missed by 0.4 eV per atom on average, and a compound carries its elements' errors in proportion.", "The states at the Fermi level are averaged over about 0.1 eV.", "A label such as Nb1 counts that element's sites, in the structure's order.", "The formation energy is relative to bcc Nb, α-Ga and graphite."], "values": {"formation_energy_eV_per_atom": -0.602, "energy_above_hull_meV_per_atom": 0, "cohesive_energy_eV_per_atom": 6.43, "band_gap_eV": 0.0, "states_at_fermi_level_per_eV_per_atom": 0.41, "unenhanced_sommerfeld_coefficient_mJ_per_K2_per_mol_of_atoms": 0.97, "density_g_per_cm3": 7.71, "volume_Å3_per_atom": 14.41, "magnetic_order": "none", "dimensions_of_bonding": 3, "is_polar": true, "nearest_neighbours_Å": {"Nb–C": 2.18, "Nb–Ga": 2.82}, "neighbours": {"Nb1": "3 C at 2.18 Å, 3 Ga at 2.82 Å and 9 Nb (3 at 3.06 and 6 at 3.11 Å)", "Nb2": "3 C at 2.19 Å, 3 Ga at 2.85 Å and 9 Nb (3 at 3.06 and 6 at 3.11 Å)", "Ga": "6 Nb (3 at 2.82 and 3 at 2.85 Å) and 6 Ga at 3.11 Å", "C": "6 Nb (3 at 2.18 and 3 at 2.19 Å) [CNb₆ octahedron]"}, "lowest_mixture_of_other_formulas": [{"formula": "Nb3GaC2", "space_group": "P6_3/mmc", "share_of_atoms": 0.714, "formation_energy_eV_per_atom": -0.642, "structure_is_by_analogy": true}, {"formula": "Nb10Ga6C", "space_group": "P-31m", "share_of_atoms": 0.205, "formation_energy_eV_per_atom": -0.494, "structure_is_by_analogy": true}, {"formula": "Nb5Ga13", "space_group": "Cmmm", "share_of_atoms": 0.081, "formation_energy_eV_per_atom": -0.363, "structure_is_from": "the Materials Project"}], "energy_above_that_mixture_meV_per_atom": -13}, "measured": ["Measured on Nb2GaC (P63/mmc): density 7.73 g/cm³."], "structure": {"cell": {"a": 3.115, "c": 20.582}, "sites": [["Nb", "3a", 0, 0, 0], ["Nb", "3a", 0, 0, 0.2129], ["Ga", "3a", 0, 0, 0.4389], ["C", "3a", 0, 0, 0.6066]], "relaxed_in": "r²SCAN", "before_relaxation": {"source": "a calculated one from the Alexandria database", "space_group": "R3m", "cell": {"a": 3.145, "c": 20.66}, "sites": [["Nb", "3a", 0, 0, 0], ["Nb", "3a", 0, 0, 0.2144], ["Ga", "3a", 0, 0, 0.4397], ["C", "3a", 0, 0, 0.6074]]}}, "notes_on_the_results": {"notes": ["Through its 3 C, each Nb shares edges with 3 Nb, and corners with 9 Nb (Nb–C–Nb 91 to 180°). That count leaves out Ga.", "Another structure of this formula, one from the Materials Project in space group P6_3/mmc, lies 2 meV per atom below the crystal, which counts as a tie, and has nearly the same volume.", "No lower state came from starting with parallel spins."]}, "run_times": {"relaxation_and_ground_state": ["The learned potential PET-MAD, first guess at the structure, which DFT may not use (4 atoms): 16 s on 4 vCPUs (AMD EPYC).", "r²SCAN single point, 4 runs (4 atoms): from 8 s (200 k-points, spin-polarised) to 14 s (722 k-points, spin-polarised, light settings) on 4 vCPUs (AMD EPYC), summing to 40 s.", "r²SCAN relaxation (4 atoms, 722 k-points, 5 steps): 10 s on 4 vCPUs (AMD EPYC).", "r²SCAN relaxation (4 atoms, 4,624 k-points, 4 steps): 13 s on 16 vCPUs (AMD EPYC).", "r²SCAN single point with band energies (4 atoms, 800 k-points, bands at 438 k-points): 18 s on 4 vCPUs (AMD EPYC).", "Together these used 9.1 vCPU-minutes."]}}